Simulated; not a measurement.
{"formula": "C12H16CaK2N12O16", "space_group": "C2/m", "property": "point defect", "of": {"defect": "Li on Ca's site"}, "method": {"name": "r²SCAN+rVV10 supercell at one k-point, searched from several starting structures in PBEsol, corrected for its size, and set against HSE06's band edges", "program": "VASP 6.6.1, with our DFT code for the band edges and the permittivity, and pydefect 0.10.1 for the correction", "known_error": "Twenty-four acceptors' levels were 0.26 eV from measured ones on average, and mostly too deep, and localised holes were up to 0.8 eV too deep; formation energies were 0.5 eV off for Schottky and Frenkel pairs, nearly all in halides, and a like calculation of neutral oxygen vacancies was 0.8 eV off."}, "notes": ["Charges from +1 to −1 were calculated, in a supercell of 118 atoms whose images lie 10.5 Å apart. There, at one mean-value k-point, away from Γ, VASP relaxed eight defect structures with PBEsol, and then, with r²SCAN+rVV10, the best at each charge that the defect held. A relaxation stops, often at its first step in the second functional, once it is predicted to gain under 4 meV more in the first or 8 meV in the second, and that gain is counted. One that runs out of steps may have up to 50 meV left. The size correction (after Kumagai and Oba) uses a static permittivity of 4.0 to 9.0 by axis.", "The remaining notes are on the crystal's structure and ground state.", "The gap in r²SCAN+rVV10 is typically 20 to 30% too narrow, by our tests."], "caution": "Some of these results are doubtful; see the notes after them.", "values": {"host_band_gap_eV": 6.2, "stable_charges": [0, -1], "further_charges_may_be_stable": true, "transition_levels": [{"charges": "0/-1", "above_valence_band_eV": 2.25, "below_conduction_band_eV": 3.95, "kind": "hole localised at the defect"}], "formation_energy_with_fermi_level_at_valence_band_top_eV": {"0": 1.62, "-1": 3.87}, "formation_energy_with_fermi_level_in_mid_gap_eV": 0.77, "growth_for_these_energies": {"chemical_potentials_from_elements_at_0_K_eV": {"Li": -2.77, "Ca": -5.66}, "in_equilibrium_with": ["elemental C", "solid CaCO₃ from the Materials Project", "solid C₃H₃O₃N₃ from the Materials Project", "solid NH₄CH₂O₂N from the Materials Project", "solid KC₃H₂O₃N₃·H₂O", "solid K₂C₃O₃N₃H", "solid Li₂CO₃ from the Materials Project"]}, "unpaired_electrons": {"0": 1, "-1": 0}, "capture_of_a_carrier": {"charge_before": 0, "captures": "electron", "zero_phonon_line_eV": 3.95, "relaxation_energy_eV": 2.09, "mean_phonon_energy_meV": 128, "huang_rhys_factor": null, "classical_barrier_to_nonradiative_capture_eV": 0.41, "emission_peak_if_radiative_eV": 1.86, "emission_width_at_300_K_eV": 1.23}}, "structure": {"cell": {"a": 10.487, "b": 16.267, "c": 6.841, "beta": 97.97}, "sites": [["K", "4i", 0.3602, 0, 0.2213], ["Ca", "2a", 0, 0, 0], ["C", "4g", 0, 0.3208, 0], ["C", "4h", 0, 0.3141, 0.5], ["C", "8j", 0.1024, 0.1832, 0.5909], ["C", "8j", 0.1032, 0.1901, 0.0906], ["O", "4g", 0, 0.3962, 0], ["O", "4h", 0, 0.3894, 0.5], ["O", "4i", 0.1058, 0, 0.3318], ["O", "4i", 0.1923, 0, 0.8579], ["O", "8j", 0.1997, 0.1476, 0.676], ["O", "8j", 0.1999, 0.1538, 0.1748], ["N", "4g", 0, 0.1489, 0], ["N", "4h", 0, 0.1414, 0.5], ["N", "8j", 0.1009, 0.2681, 0.59], ["N", "8j", 0.1005, 0.2751, 0.0911], ["H", "8j", 0.0753, 0.0482, 0.398], ["H", "8j", 0.1787, 0.2986, 0.6681], ["H", "8j", 0.1776, 0.306, 0.1687], ["H", "8j", 0.2018, 0.0487, 0.7766]], "relaxed_in": "r²SCAN+rVV10", "starting_structure": "a measured one from the Crystallography Open Database"}, "ground_state": {"method": "r²SCAN+rVV10", "program": "our DFT code", "energy_above_hull_meV_per_atom": 6, "magnetic_order": "none"}, "notes_on_the_results": {"notes": ["Aligned by the mean electrostatic potential, HSE06's valence-band top lies 0.70 eV below r²SCAN+rVV10's, and its conduction-band bottom 0.47 eV above r²SCAN+rVV10's, whose gap is 5.03 eV with the supercell's settings. Unless it is said below, a deep level stays put while those edges move, so its depth changes by that edge's shift.", "At the level (0/−1) the hole is localised on a pair of O that were 2.98 Å apart. Its energy is taken from the orbital that it empties, in the distorted cell with that orbital filled, since r²SCAN would spread it out, and moves with the valence-band top from r²SCAN to HSE06. It isn't known whether the defect can turn positive, since no starting structure put a second hole into the first one's distortion.", "At a charge of −1, it has 4 O at 2.13 to 2.23 Å, 2 N at 2.39 Å and 4 H at 2.65 Å, where Ca had 4 O at 2.36 to 2.38 Å, 2 N at 2.42 Å and 4 H at 2.84 Å. At a charge of 0 the defect has the localised hole. It is shared by two O, which close from 2.98 to 2.16 Å and hold 53% and 43% of its orbital.", "By these energies the crystal can't form from H₂, N₂ and O₂ at 1000 K and 1 bar (−0.71 eV for H, −1.03 eV for N and −1.10 eV for O), so, of the growths that its competing phases allow, the one that needs the least of those gases is taken, whether or not it is the best. These energies put the crystal 4 meV per atom above its competing phases of other formulas, which is within the functional's error, so it is taken as level with them, which narrows the chemical potentials' range or fixes them.", "At a charge of 0 the defect can capture an electron from the conduction-band bottom, which frees 3.95 eV. The atoms then move, by 3.7 amu^½ Å in mass-weighted distance, and give 2.09 eV to phonons, so the emission peaks at 1.86 eV. Of that relaxation, 0.37 eV is the correction for the cell's size, mostly for the ions' polarisation beyond it. The motion and its forces are only those within the cell. By the forces that set off that motion, the phonons' mean energy is 128 meV, and so the Huang–Rhys factor is 16. That makes the band 1.22 eV wide at half its height in the cold, and 1.23 eV at 300 K. The two states' parabolas cross 0.41 eV up, which is the classical barrier to capture without light. Any error in HSE06's gap passes into these energies. Stiff modes rule the phonons' mean energy, and far softer ones the atoms' motion, so that Huang–Rhys factor can't be trusted. The electron is taken from its band's edge, though by this method it first traps itself in this crystal, by 0.90 eV, which would lower the zero-phonon line by as much. In our tests in GaN, this method's emission peaks were 0.15 to 0.9 eV too low.", "By this method a hole also traps itself in the perfect crystal, by 0.64 eV, so no more than the rest of its depth binds it to the defect.", "With the Fermi level less than 2.33 eV below the conduction-band bottom its energy is below zero, so it would form until it had pushed the Fermi level back.", "Only the nearest neighbours are listed, so longer bonds may be left out. HSE06 often makes so wide a gap too narrow, by a few tenths of an eV or, in the widest, by over 2 eV, so levels may lie further from one edge or both than is given, and one just inside the true gap may be missed. The edges' error also passes into the formation energies of charged states, and of those with a shallow or localised carrier."]}, "run_times": {"this_property": ["Our DFT code, r²SCAN single point, 2 runs (59 atoms): 14 s (24 k-points) and 21 s (80 k-points) on 16 vCPUs (AMD EPYC).", "Our DFT code, r²SCAN single point with band energies, 3 runs (59 atoms): from 17 s (24 k-points, bands at 32 k-points) to 23 s (36 k-points, bands at 4 k-points) on 16 vCPUs, summing to 62 s.", "Our DFT code, HSE06 single point with band energies (59 atoms, 12 k-points, bands at 3 k-points): 5.1 min on 16 vCPUs (Intel Xeon).", "Our DFT code, r²SCAN DFPT Γ-point phonons, permittivity and Born charges with their ground state (59 atoms, 24 k-points, further k-points of its own for the field's response): 4.2 min on 16 vCPUs (Intel Xeon).", "pydefect, finite-size charge corrections, 14 runs: 2 to 5 s each on 4 vCPUs (AMD EPYC), summing to 42 s.", "Its runs, timed or not, include those on the perfect crystal, and any on an element, but not those behind its hull of competing phases."]}}